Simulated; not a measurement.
{"formula": "Ca2IClF2", "space_group": "P4mm", "property": "band gap", "method": {"name": "HSE06, without phonons or spin–orbit coupling, but for the values that name the coupling", "program": "dft"}, "notes": ["The change that spin–orbit coupling makes to the gap is from HSE06 made self-consistent with it."], "caution": "The crystal's structure or ground state is in some doubt; see the notes after the results.", "values": {"band_gap_eV": 5.11, "gap_type": "indirect", "valence_top_at": "R", "conduction_bottom_at": "Γ", "least_direct_gap_eV": 5.37, "least_direct_gap_at": "Γ", "band_gap_with_spin_orbit_eV": 5.02, "gap_type_with_spin_orbit": "direct, or nearly so", "least_direct_gap_with_spin_orbit_eV": 5.02}, "structure": {"cell": {"a": 3.904, "c": 8}, "sites": [["Ca", "1a", 0, 0, 0], ["Ca", "1b", 0.5, 0.5, 0.323], ["I", "1a", 0, 0, 0.5372], ["Cl", "1b", 0.5, 0.5, 0.8714], ["F", "2c", 0.5, 0, 0.17]], "relaxed_in": "r²SCAN+rVV10", "starting_structure": "a calculated one, made by putting other elements into a structure from the Materials Project or the Crystallography Open Database and relaxing it with the learned potential PET-OMat"}, "ground_state": {"method": "r²SCAN+rVV10", "program": "dft", "energy_above_hull_meV_per_atom": 21, "band_gap_eV": 4.5, "band_gap_with_spin_orbit_eV": 4.41, "magnetic_order": "none"}, "notes_on_the_results": {"notes": ["The remaining notes are on the crystal's structure and ground state.", "The crystal's strongest bonds, judged by their lengths, formed layers before its relaxation, and now form a three-dimensional network."], "on_the_method": {"known_error": "In our tests on ten ionic halides to which it gave 4 to 6 eV, HSE06 was 1.1 to 2.6 eV narrower than the measured band gap."}}, "run_times": {"this_property": ["HSE06 single point with band energies, 2 runs (6 atoms, 75 k-points): 9 s (bands at 5 k-points) and 11 s (bands at 1 k-point) on 16 vCPUs (Intel Xeon).", "HSE06+SOC single point with band energies (6 atoms, 75 k-points, bands at 1 k-point): 50 s on 16 vCPUs (Intel Xeon).", "Together these used 19 vCPU-minutes."]}}